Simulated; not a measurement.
{"title": "the first reaction of F₂ near the Ge–H end group's bond of (*Ge)₃GeH, on Ge(111), with one H on each top Ge atom", "sort": "an etchant's first reaction at a bond", "process": "chemical etching, by neutral molecules or atoms in a vacuum, with no ions, light or solvent", "equation": "the surface + F₂(g) → F (on a further Ge41) + F (on its neighbour H64), with the surface's Ge32–Ge41 and Ge46–H64 (the named bond) parted, which frees HF", "notation": "A star marks an atom that is bound to the rest of the solid, a dot a dangling bond, and (g) one molecule or atom in the gas.", "surface": "Ge(111), with one H on each top Ge atom.", "molecules": ["F₂, fluorine"], "method": {"slab": "The slab was cut from the bulk crystal, with 3 bilayers and an H-capped back. The lowest bilayer and its H are held. For this record DFT relaxed all but the 27 held atoms of the slab's 72 (Ge₅₄H₁₈), in a periodic cell of 12.00 by 12.00 Å at 120° (1.25 nm²) that is 27.5 Å high. The cell's sides and the held atoms' places were set beforehand, with our DFT code, another plane-wave PAW code.", "dft": "Plane-wave PAW DFT in VASP 6.6.1, with a cutoff of 500 eV, a 2×2 mesh of k-points shifted from Γ by 0.5 and 0.5 of a step, Gaussian smearing of 0.01 eV and a dipole correction. Each gas is one molecule in a box, at the same cutoff. The PAW datasets are VASP's F_GW_new, Ge_GW, Ge_d and H_GW, whose projectors are applied in real space on slabs. Of an element's two, the one with the d shell as valence is for its atoms in the bonds that the search named, those that leave, those bound to N, O or F before the step, and a gas's. Structures were converged on r²SCAN+rVV10's own forces, to 0.03 eV/Å unless a doubt says otherwise, by our optimiser, in which a learned potential only chooses the next point. Each energy is then a single point from a fresh start, with its total moment held at a whole number. Where a closed shell on a slab had orbitals that polarise easily, or a narrow gap, a start with opposed moments was tried too, and a triplet if that won, if the gap was narrow or, in r²SCAN+rVV10, if one atom had filled and empty levels close together. A molecule with a small gap was tried at other total moments. Other methods began from r²SCAN+rVV10's moments, and on a slab kept an open shell's total. The lowest state is given, and that search can miss a lower one. The values in HSE06-D3(BJ), rev-vdW-DF2 and RPBE are such single points on r²SCAN+rVV10's structures, and not those methods' own minima or saddles. RPBE has no dispersion term, so can put a state that dispersion binds, as it does a large adsorbed molecule, far too high. Short launches in RPBE start each run, seed its spins, and print the charges of r²SCAN+rVV10's orbitals, which they then hold still. Their energies and forces, of which VASP can warn, aren't used. HSE06's exact exchange is on VASP's coarser grid (PRECFOCK = Fast), which by an estimate puts about 1% of such cases off by 0.02 to 0.05 eV, or over 10% of a small value.", "search": "Paths were searched with the potential PET-MAD (PET-MAD-S 1.6, learned from r²SCAN without spin), with D3(BJ) added. From 3 choices of reacting atoms it relaxed 80 poses with the bonds half made, tried to climb from 16 of them to saddles, and drove the bonds from 10 other starts, and found 10 paths, repeats included. The choices were of these sorts: end on; side on. One of the lowest paths was then tried in DFT. A lower path, or another reaction altogether, may exist. Any barrier between the gas and the path's start wasn't searched for in DFT. Beside those counts, a second search from 40 new starts, with another learned potential, offered DFT no further path. Paths that begin after some other reaction were refused.", "zero_point_terms": "They are harmonic, from the vibrations of 7 atoms at and around the reacting bonds, with all the others held. DFT's are from central differences of 0.03 Å, which soften the turning of an X–H, so that a free H₂'s or HF's reads up to about 200i cm⁻¹. "}, "known_errors": ["Where 17 saddles from the same search were set against experiments, mostly for small molecules on silicon and metals, r²SCAN+rVV10's energy from the gas was off by 0.38 eV on average (70% of their mean size), and too low in 16. Against seven measured activation energies of eliminations from silanes, halodisilanes and germanes in the gas, r²SCAN+rVV10 with zero-point terms was off by 0.18 eV on average (8%), and missed our mark on the changes between like reactions (0.28 eV off, or about 100% of their mean size). On those molecules ωB97M-V (7%) and CCSD(T) (5%) met our marks. The highest step of one atom's removal didn't predict the measured activation energies of eight whole etches of Si and SiO₂, and missed our mark. Three of those, all by halogens or their atoms, had a stage for which no path to a stable product was found, and the other five were off by 0.8 eV on average (about 80%). These checks, and any counts of repeated searches, are from calculations in our DFT code, another code. The quickest 26 of 28 steps that were searched afresh in both codes had the same sort of outcome, though in one a search found only a part of the path. Their r²SCAN+rVV10 barriers and other energies differed by a mean 0.018 eV (under 2%), and by at most 0.05 eV but for two reaction energies (0.13 and 0.28 eV), whose searches probably found different products. The other 2 weren't compared.", "In a random 44 steps with a whole barrier, a harder search from another seed moved that by a mean 0.04 eV (3%), and lowered no highest saddle by over 0.05 eV, but in two it found only a barrier 0.3 or 0.5 eV (5 or 48%) higher. Of eight with a partial or stray path, it lowered one by 1.05 eV (75% of those barriers' mean). Of 11 with no barrier, it gave a saddle in one. ", "Energies are electronic ones, extrapolated to no smearing, with no zero-point, thermal or entropy terms and no spin–orbit coupling. They hold for this slab and coverage, and the slab's size wasn't varied for this case.", "Only this bond was searched, so the etchant may react more easily at another. "], "doubts": ["Some of these results are doubtful; see the notes after them."], "reacting_bonds": {"mechanism_searched": "A search for the cleavage of just this bond found no path from the whole etchant and surface. So this one asked only for one F–F bond's parting beside it, and the equation tells what followed.", "how_the_search_began": "side on", "bonds_to_break": ["F73–F74"], "pairs_that_the_search_drew_together": ["Ge46–F73", "H64–F74"], "bonds_free_to_break_or_stay": ["Ge46–H64"]}, "outcome": "No barrier was found along this path. DFT followed it downhill to the reacted state. It starts 0.20 eV below the reactants apart, with the gas's nearest atom 2.2 Å from one of the surface's.", "values": [{"quantity": "barrier from the path's start to its end", "definition": "No saddle was found, in r²SCAN+rVV10. The other methods didn't test that.", "eV": {"r²SCAN+rVV10": 0.0}}, {"quantity": "reaction energy", "definition": "The energy of the path's end less that of the reactants apart. It's negative where the step releases energy. The product is the minimum in which this path ends, and may not be the lowest.", "eV": {"r²SCAN+rVV10": -3.84, "HSE06-D3(BJ)": -3.46, "rev-vdW-DF2": -4.18, "RPBE": -3.79}, "agreement": "The slab's 3 methods with dispersion agree on the sign, and span 0.72 eV, or 19% of r²SCAN+rVV10's value. RPBE, without dispersion, has the same sign as r²SCAN+rVV10.", "zero_point_term_to_add_eV": {"r²SCAN+rVV10": 0.06}}], "notes": ["In HSE06-D3(BJ) the atoms' moments differ much from r²SCAN+rVV10's in the path's end.", "HSE06-D3(BJ)'s values, and any that build on them, are less sure for the path's end, where r²SCAN+rVV10's gap is under 0.3 eV, since exact exchange on so few k-points can open a false gap."], "states": {"about": "All of these are r²SCAN+rVV10's, unless a key names another method. An atom's number is its place in the cell, and a bonded neighbour is any atom within about 1.3 times the sum of the covalent radii, which at a saddle can be a mere contact. Energies count from the surface before the step, with any arriving gas far away. Stiff vibrations are the harmonic ones above 1300 cm⁻¹, of the atoms around the reacting bonds alone. A slab's gap and edges are those of the whole thin slab at its k-points, surface states and underside included, so they aren't the material's own. Those points omit Γ, so they can overstate even the slab's gap, and serve only to compare states. Where a molecule has no bound empty level, its LUMO is a state of its box. The dipole is the whole cell's, and is positive where its positive end is on top. Bader's charges are left out where their basins were doubtful, and on a slab with covalent bonds between like atoms, where their signs can mislead. Hirshfeld's are on another scale, and are usually several times smaller. ", "in_order": [{"state": "the surface before the step", "is": "a minimum", "lengths_Å": {"Ge46–H64": 1.54}, "stiff_vibrations_per_cm": [2037], "bonded_neighbours_Å": {"Ge46": "H64 1.54, Ge40 2.44, Ge39 2.44, Ge37 2.44", "H64": "Ge46 1.54"}, "hirshfeld_charges_e": {"Ge46": 0.05, "H64": -0.06}, "gap_eV": {"r²SCAN+rVV10": 1.49, "HSE06-D3(BJ)": 1.82}, "band_edges_from_the_vacuum_eV": {"r²SCAN+rVV10": {"highest_filled": -4.69, "lowest_empty": -3.2}, "HSE06-D3(BJ)": {"highest_filled": -4.87, "lowest_empty": -3.05}}, "dipole_e_Å": 0.0}, {"state": "the arriving gas", "is": "a molecule of F₂", "lengths_Å": {"F73–F74": 1.4}, "bonded_neighbours_Å": {"F73": "F74 1.40", "F74": "F73 1.40"}, "hirshfeld_charges_e": {"F73": 0.0, "F74": 0.0}, "homo_lumo_gap_eV": {"r²SCAN+rVV10": 4.66, "HSE06-D3(BJ)": 7.13}}, {"state": "the path's start", "is": "no minimum, but the point from which DFT's free relaxation began, as the potential's search placed it", "energy_eV": -0.2, "lengths_Å": {"F73–F74": 1.51, "Ge46–F73": 3.72, "H64–F74": 3.72, "Ge46–H64": 1.55}}, {"state": "the path's end", "is": "a minimum", "energy_eV": -3.84, "lengths_Å": {"F73–F74": 2.83, "Ge46–F73": 3.19, "H64–F74": 3.68, "Ge46–H64": 2.4}, "stiff_vibrations_per_cm": [3650], "bonded_neighbours_Å": {"Ge46": "Ge39 2.43, Ge37 2.43, Ge40 2.44", "H64": "F73 0.94", "F73": "H64 0.94", "F74": "Ge41 1.80"}, "hirshfeld_charges_e": {"Ge46": 0.01, "H64": 0.13, "F73": -0.18, "F74": -0.26}, "gap_eV": {"r²SCAN+rVV10": 0.08, "HSE06-D3(BJ)": 0.0}, "dipole_e_Å": -0.57, "other_bonds_since_the_reactants": "Ge41–F74 and H64–F73 formed, and Ge32–Ge41 parted"}]}, "structures": {"about": "Positions in Å of the reacting groups and the atoms that hold them, with the vacuum along +z. The minima and saddles are r²SCAN+rVV10's. The slab is periodic in its plane, so two bonded atoms may be printed a cell apart.", "the path's start": "Ge37 2.01 8.08 14.07; Ge39 4.00 4.62 14.09; Ge40 6.00 8.08 14.08; Ge41 4.01 11.55 14.07; Ge46 4.00 6.94 14.88; H64 4.00 6.96 16.43; F73 3.51 7.53 18.52; F74 3.34 7.78 20.00", "the path's end": "Ge37 2.03 8.08 14.04; Ge39 4.01 4.59 14.04; Ge40 5.99 8.09 14.05; Ge41 4.01 11.56 15.32; Ge46 4.00 6.89 14.83; H64 4.04 8.02 16.95; F73 4.05 8.88 17.33; F74 3.99 11.70 17.11"}, "notes_on_the_results": {"doubts": ["By the path's end, Ge32–Ge41 parted too. The search didn't ask for that, and the energies include it."]}, "run_times": ["search for the step's paths with the learned potential PET-MAD and D3(BJ), 2 runs (74 atoms): 474 to 1,855 s each on 16 vCPUs (AMD EPYC, Intel Xeon).", "starts for a second search with the learned potential PET-MAD and D3(BJ), 2 runs (74 atoms): 104 to 196 s each on 8 vCPUs (AMD EPYC, Intel Xeon).", "searches for saddles and their ends with a learned potential, and not DFT, 2 runs (74 atoms): 148 to 151 s each on one shared H100.", "r²SCAN+rVV10 relaxation in VASP, with the learned potential PET-MAD choosing the steps, 4 runs (72 atoms): 393 to 628 s each on 32 vCPUs (AMD EPYC).", "r²SCAN+rVV10 single point in VASP, after a rough start in RPBE, 6 runs (72 to 74 atoms): 259 to 4,598 s each on 32 vCPUs (AMD EPYC).", "r²SCAN+rVV10 relaxation of a molecule in VASP, with the learned potential PET-MAD choosing the steps, 2 runs (2 atoms): 53 to 123 s each on 8 vCPUs (AMD EPYC).", "r²SCAN+rVV10 single point of a molecule in VASP, after a rough start in RPBE, 2 runs (2 atoms): 78 to 95 s each on 8 vCPUs (AMD EPYC).", "r²SCAN+rVV10 search for saddles and their ends in VASP, with the learned potential PET-MAD choosing the steps, 3 runs (74 atoms): 16,052 to 88,910 s each on 32 vCPUs (AMD EPYC).", "search for the lowest product with the learned potential PET-MAD and D3(BJ) (74 atoms): 113 s on 16 vCPUs (AMD EPYC).", "first guesses at the step's saddles with the learned potential PET-MAD and D3(BJ) (74 atoms): 338 s on 16 vCPUs (AMD EPYC).", "relaxations with a learned potential, and not DFT (72 atoms): 16 s on one shared H100.", "checks of the proposed structures with the learned potential PET-MAD and D3(BJ) (74 atoms): 16 s on 8 vCPUs (AMD EPYC).", "rev-vdW-DF2 single point of a molecule in VASP, after a rough start in RPBE, 2 runs (2 atoms): 37 to 82 s each on 8 vCPUs (AMD EPYC).", "RPBE single point of a molecule in VASP, after a rough start in RPBE, 2 runs (2 atoms): 17 to 48 s each on 8 vCPUs (AMD EPYC, Intel Xeon).", "HSE06-D3(BJ) single point of a molecule in VASP, after a rough start in RPBE, 2 runs (2 atoms): 23 to 30 s each on 8 vCPUs (AMD EPYC, Intel Xeon).", "rev-vdW-DF2 single point in VASP, after a rough start in RPBE, 4 runs (72 to 74 atoms): 210 to 1,391 s each on 16 vCPUs (AMD EPYC, Intel Xeon).", "RPBE single point in VASP, after a rough start in RPBE, 4 runs (72 to 74 atoms): 157 to 778 s each on 16 vCPUs (AMD EPYC, Intel Xeon).", "HSE06-D3(BJ) single point in VASP, after a rough start in RPBE, 4 runs (72 to 74 atoms): 581 to 19,073 s each on 32 vCPUs (AMD EPYC, Intel Xeon).", "r²SCAN+rVV10 force constants by finite differences in VASP, 4 runs (72 to 74 atoms): 2,738 to 5,179 s each on 32 vCPUs (AMD EPYC).", "r²SCAN+rVV10 force constants by finite differences in VASP, 2 runs (2 atoms): 269 to 323 s each on 8 vCPUs (AMD EPYC, Intel Xeon).", "search for open lines to the bond with the learned potential PET-MAD and D3(BJ) (74 atoms): 630 s on 16 vCPUs (AMD EPYC).", "r²SCAN+rVV10 search for a direct attack in VASP, with the learned potential PET-MAD choosing the steps (74 atoms): 15,998 s on 32 vCPUs (AMD EPYC)."]}